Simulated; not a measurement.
{"material": "amorphous Fe₇₅B₁₅W₁₀", "nominal_atomic_percent": {"B": 15.0, "Fe": 75.0, "W": 10.0}, "how_its_cells_were_made": "The learned potential PET-OMat-S 1.0 cooled 4 melts of about 100 atoms (starting temperature 3300 to 3800 K) at 91 to 110 K/ps, with its pressure corrected to DFT's, to 45% of their starting temperature, and then to 300 K in a few ps. VASP, in r²SCAN at one k-point, with collinear spin from a ferromagnetic start, then relaxed each glass's atoms and volume at 0 K. So fast a quench leaves more disorder than a real glass has, and the composition may really crystallise or unmix.", "cell": "Number 2 of 4. One cell's values scatter about the glass's.", "atoms_in_the_cell": {"B": 16, "Fe": 77, "W": 10}, "structure": {"method": "A learned potential's quench, relaxed in r²SCAN by VASP.", "cubic_cell_side_angstrom": 10.543, "positions_angstrom": {"B": [[4.92, 6.82, 0.02], [3.19, 8.74, 0.71], [3.65, 1.21, 2.81], [3.65, 8.42, 8.11], [3.93, 3.92, 8.39], [5.73, 4.55, 8.59], [8.85, 10.44, 0.22], [10.17, 8.15, 7.26], [6.37, 3.86, 1.15], [1.28, 5.92, 10.39], [1.79, 2.99, 5.9], [8.1, 6.35, 1.15], [8.84, 9.17, 3.22], [2.45, 8.58, 2.2], [6.17, 7.06, 3.67], [7.95, 1.42, 4.09]], "Fe": [[6.87, 1.92, 0.6], [8.04, 2.58, 7.27], [4.57, 0.97, 0.79], [8.6, 6.84, 7.31], [3.84, 0.06, 7.52], [5.26, 8.92, 6.69], [8.21, 0.35, 2.26], [3.18, 2.76, 4.39], [1.0, 8.36, 0.25], [10.12, 6.39, 1.05], [6.37, 5.39, 10.34], [2.53, 5.73, 8.05], [2.65, 4.75, 3.01], [4.68, 8.39, 4.44], [6.52, 5.62, 2.25], [9.86, 8.26, 5.01], [8.12, 0.53, 8.84], [7.83, 3.52, 9.33], [6.02, 0.85, 2.88], [0.4, 6.14, 3.55], [4.86, 8.9, 10.08], [10.03, 2.12, 8.54], [1.31, 2.06, 10.35], [2.81, 10.03, 9.62], [6.65, 8.72, 2.52], [10.36, 10.22, 7.15], [4.53, 5.8, 4.1], [6.75, 7.68, 0.31], [2.06, 6.58, 1.61], [3.01, 2.76, 1.35], [9.14, 5.78, 5.27], [3.63, 7.05, 6.35], [6.82, 10.06, 0.45], [7.05, 9.88, 4.6], [8.25, 9.1, 6.68], [9.66, 2.43, 3.0], [7.44, 2.97, 2.79], [7.27, 4.8, 7.0], [0.5, 3.91, 4.47], [9.22, 8.68, 9.2], [6.55, 7.11, 5.79], [0.19, 6.6, 8.77], [9.73, 4.53, 7.39], [10.49, 0.04, 1.72], [2.65, 4.39, 10.11], [8.45, 4.29, 0.89], [4.46, 7.35, 2.01], [1.44, 8.64, 8.23], [5.7, 2.63, 7.93], [10.46, 2.21, 6.21], [9.02, 4.85, 3.03], [3.41, 1.97, 9.23], [6.81, 8.82, 8.53], [4.41, 9.71, 2.37], [1.6, 0.93, 8.01], [1.39, 1.89, 2.9], [2.42, 4.92, 5.58], [6.32, 0.48, 6.87], [5.05, 3.28, 10.23], [3.01, 7.21, 9.84], [0.16, 10.47, 9.77], [10.47, 4.32, 9.73], [5.56, 0.61, 9.18], [8.38, 7.12, 3.23], [3.63, 2.41, 6.75], [2.51, 9.15, 6.14], [8.63, 3.35, 5.07], [0.31, 8.39, 2.7], [8.92, 8.5, 1.12], [1.82, 0.94, 5.71], [8.48, 6.14, 9.54], [0.82, 6.64, 6.29], [6.82, 5.0, 4.48], [2.28, 0.15, 1.25], [4.35, 5.13, 1.16], [8.46, 0.84, 6.02], [1.65, 3.46, 7.96]], "W": [[0.67, 4.13, 1.6], [5.34, 6.76, 8.37], [10.04, 0.21, 4.28], [2.13, 10.08, 3.77], [4.98, 3.22, 2.8], [4.86, 4.78, 6.46], [6.18, 2.5, 5.25], [2.39, 7.35, 4.12], [9.49, 2.06, 0.49], [4.42, 0.46, 4.92]]}}, "density": {"method": "The volume that VASP's r²SCAN gave after the learned potential's quench.", "known_error": "Against 31 measured amorphous metals it was 3% high on average, and its root-mean-square error in a change was 9%.", "g_per_cm3": 8.94}}